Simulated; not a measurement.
{"formula": "Ba2As2S5", "space_group": "Pca2_1", "property": "surface energy and band edges", "of": {"face": "(0 0 1)", "terminations": ["half a plane of S, with As at 0.27 Å beneath it as cut", "half a plane of S, with As at 0.22 Å beneath it as cut"]}, "method": {"name": "r²SCAN+rVV10 on a slab", "program": "dft"}, "notes": ["The cut leaves half of one plane on each side, and a face that ends in a whole plane can have very different values.", "The cut breaks 10.0 Ba–S (3.17 to 3.40 Å) and 2.5 As–S (2.36 to 2.47 Å) bonds per nm², for the two new faces together.", "The slab's two sides differ, so its energy and stress are their means, and any pair of numbers is in the order of the terminations.", "The slab is bare and stoichiometric. A learned potential (PET-OMat) chose its cut.", "The remaining notes are on the crystal's structure and ground state.", "The gap in r²SCAN+rVV10 is typically 20 to 30% too narrow, by our tests."], "caution": "Some of these results are doubtful; see the notes after them.", "values": {"mean_surface_energy_J_per_m2": null, "ionisation_energy_eV": null, "electron_affinity_eV": null}, "structure": {"cell": {"a": 17.268, "b": 9.254, "c": 11.926}, "sites": [["Ba", "4a", 0.0734, 0.0032, 0], ["Ba", "4a", 0.0751, 0.5061, 0.0117], ["Ba", "4a", 0.1756, 0.5007, 0.346], ["Ba", "4a", 0.1777, 0.9878, 0.3533], ["As", "4a", 0.0062, 0.7211, 0.274], ["As", "4a", 0.1269, 0.1415, 0.66], ["As", "4a", 0.13, 0.7728, 0.7016], ["As", "4a", 0.2403, 0.2731, 0.0832], ["S", "4a", 0.0042, 0.5171, 0.7626], ["S", "4a", 0.0385, 0.9518, 0.7289], ["S", "4a", 0.052, 0.7482, 0.4505], ["S", "4a", 0.0734, 0.2093, 0.4968], ["S", "4a", 0.1168, 0.7615, 0.1789], ["S", "4a", 0.1317, 0.2359, 0.1785], ["S", "4a", 0.1811, 0.7553, 0.8738], ["S", "4a", 0.1968, 0.2462, 0.9045], ["S", "4a", 0.2124, 0.9464, 0.6192], ["S", "4a", 0.2427, 0.508, 0.5968]], "relaxed_in": "r²SCAN+rVV10", "starting_structure": "a measured one from the Crystallography Open Database", "slab": {"atoms": 144, "thickness_A": 23.9, "surface_cell": {"a": 9.25, "b": 17.27, "gamma": 90.0}}}, "ground_state": {"method": "r²SCAN+rVV10", "program": "dft", "energy_above_hull_meV_per_atom": 0, "magnetic_order": "none"}, "notes_on_the_results": {"notes": ["As cut, the slab has an electric field inside, from a polar cut or from charge that passes between its sides, and it wasn't relaxed. Another termination of this face needn't have one. Such a field tilts a slab's levels, and makes its energy depend on its thickness. So its figures are unreliable, and none is given as a value."], "on_the_method": {"known_error": "None applies, since it gives no value."}}, "run_times": {"this_property": ["The learned potential PET-OMat, first guess at the structure, which DFT may not use (72 atoms): 16 s on 4 vCPUs (AMD EPYC).", "The learned potential PET-OMat, screening and relaxations of candidate slabs, 7 runs: from 8 s (at most 128 atoms) to 12 min (at most 200 atoms, 10 faces) on 16 vCPUs (AMD EPYC), summing to 21 min.", "r²SCAN+rVV10 relaxation in a fixed cell, 8 runs (cell with vacuum): from 1.8 min (72 atoms, 4 k-points, 8 steps) to 6.8 min (216 atoms, 2 k-points, 7 steps) on 16 vCPUs (Intel Xeon), summing to 35 min.", "r²SCAN+rVV10 single point, 20 runs: from 21 s (72 atoms, 9 k-points) to 6.4 min (216 atoms, 3 k-points, cell with vacuum) on 16 vCPUs, summing to 51 min.", "r²SCAN+rVV10 single point (216 atoms, 18 k-points, cell with vacuum): 18 min on 32 vCPUs (Intel Xeon).", "r²SCAN+rVV10 single point with band energies, 6 runs: from 27 s (72 atoms, 4 k-points, bands at 1 k-point) to 23 min (216 atoms, 2 k-points, bands at 9 k-points, cell with vacuum) on 16 vCPUs (Intel Xeon), summing to 60 min.", "HSE06 single point with band energies (72 atoms, 4 k-points, bands at 3 k-points): 2.7 min on 32 vCPUs (AMD EPYC).", "HSE06 single point, 4 runs (cell with vacuum): from 6.0 min (72 atoms, 4 k-points) to 15 min (144 atoms, 2 k-points) on 16 vCPUs (Intel Xeon), summing to 43 min.", "Together these used 67 vCPU-hours.", "These runs were for 7 cuts of its faces together."]}}